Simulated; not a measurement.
{"formula": "FrMnF3", "space_group": "Pm-3m", "property": "refractive index and optical absorption", "method": {"name": "r²SCAN+U by independent particles, moved to HSE06's gap, without excitons, local fields, phonons or spin–orbit coupling", "program": "dft", "known_error": "We have no test on magnets, and in our tests on 54 other crystals with direct gaps over 1.2 eV, it missed the refractive index measured below the gap by 3% on average."}, "notes": ["In a magnet one shift for all transitions is crude, and those within an ion's own shell, which colour many such crystals, are missing.", "The onsets share the error of HSE06's gap. We have no test on such salts of divalent manganese, and in our tests on ten ionic halides without moments, to which it gave 4 to 6 eV, HSE06 was 1.1 to 2.6 eV narrower than the measured band gap.", "The remaining notes are on the crystal's structure and ground state.", "Nearly all the compounds of Fr from which the hull is built are copies of like elements' compounds, so a missing competing phase is likelier than usual.", "In our tests on five chlorides and bromides, the gap in r²SCAN with a U was up to 1.5 eV too narrow. We have tested no fluoride, whose gap may be several eV too narrow.", "r²SCAN+U can choose the wrong magnetic order, or give one to a crystal that really has none."], "caution": "The crystal's structure or ground state is in some doubt; see the notes after the results.", "values": {"refractive_index_at_long_wavelengths": 1.63, "electronic_permittivity": 2.64, "refractive_index_at_589_nm": 1.64, "abbe_number": 72, "onset_of_direct_absorption_at_1_per_μm_eV": 6.96, "onset_above_band_gap_eV": 1.11, "onset_of_direct_absorption_at_10_per_μm_eV": 7.79, "direct_absorption_at_589_nm_per_μm": 0, "efficiency_of_an_ideal_solar_cell_0.5_μm_thick_by_direct_absorption_percent": 0.0}, "structure": {"cell": {"a": 4.384}, "sites": [["Fr", "1a", 0, 0, 0], ["Mn", "1b", 0.5, 0.5, 0.5], ["F", "3c", 0, 0.5, 0.5]], "relaxed_in": "r²SCAN+U (U = 1.7 eV on Mn)", "starting_structure": "a guess, made by putting other elements into another crystal's structure, with its cell estimated from like compounds, by learned potentials and a fit to DFT's volumes"}, "ground_state": {"method": "r²SCAN+U", "program": "dft", "energy_above_hull_meV_per_atom": 19, "magnetic_order": "antiferromagnetic"}, "notes_on_the_results": {"notes": ["Every transition is moved up by 0.98 eV, which makes the least direct gap 5.91 eV, as in HSE06. The band gap in HSE06 is 5.85 eV, and without phonons nothing is absorbed between the two.", "The transition across r²SCAN+U's least direct gap is forbidden or nearly so: its Kane energy 2|p|²/m is under 0.01 eV. The first transition at that point whose mean Kane energy is 1 eV or more lies 1.64 eV higher.", "Direct absorption that is under 1 per μm, but can still matter in a thick piece, begins at the least direct gap of 5.91 eV.", "Up to 13 eV, the mean ε₂, smoothed by 0.1 eV, has peaks of 2.0 at 7.9 eV, 1.7 at 9.2 eV, 3.5 at 11.0 eV and 4.1 at 12.2 eV.", "The remaining notes are on the crystal's structure and ground state.", "The crystal lies 19 meV per atom above another structure of this formula, one built by analogy with a form of CsMnF₃, in space group P6_3/mmc."]}, "run_times": {"this_property": ["HSE06 single point with band energies (10 atoms, 3×3×3 k-mesh, bands at 3 k-points, spin-polarised): 19 s on 16 vCPUs (Intel Xeon).", "r²SCAN+U single point with independent-particle optics, 2 runs (10 atoms, 6×6×6 k-mesh, spin-polarised): 22 s (1 k-point for the optics, 32 empty bands) and 4.8 min (45 empty bands, k·p interpolation between the k-points) on 4 vCPUs (Intel Xeon).", "Together these used 26 vCPU-minutes."]}}